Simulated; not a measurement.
{"formula": "Ba2GaGeN", "space_group": "P2_1/m", "property": "point defect", "of": {"defect": "Ga vacancy"}, "method": {"name": "HSE06 supercell at one k-point, with the atoms held where r²SCAN+rVV10 left them after a search in PBEsol, and corrected for its size", "program": "VASP 6.6.1, with our DFT code for the band gap and the permittivities, and pydefect 0.10.1 for the correction", "known_error": "This sort of defect wasn't checked systematically, but donors' levels deeper than 0.1 eV were 0.3 eV from measured ones on average, and anion vacancies' 0.5 eV; those tests had no host whose gap r²SCAN closes."}, "notes": ["VASP then ran HSE06 on six of the defect's structures and on the perfect cell, with the atoms held. Those are the states that were stable in r²SCAN or might become so, and the hybrid hasn't tested any other charge. The valence-band top is the perfect cell's highest level, moved by r²SCAN's step from its k-point to the true top, and the gap of 0.4 eV is HSE06's by our DFT code.", "Only the nearest neighbours are listed, so longer bonds may be left out."], "caution": "Some of these results are doubtful; see the notes after them.", "values": {"host_band_gap_eV": 0.38, "stable_charges": [3, 2, 1, 0], "further_charges_may_be_stable": true, "transition_levels": [{"charges": "+3/+2", "above_valence_band_eV": null, "below_conduction_band_eV": null}, {"charges": "+2/+1", "above_valence_band_eV": null, "below_conduction_band_eV": null}, {"charges": "+1/0", "above_valence_band_eV": null, "below_conduction_band_eV": null}]}, "structure": {"cell": {"a": 7.246, "b": 4.184, "c": 9.265, "beta": 108.86}, "sites": [["Ba", "2e", 0.1887, 0.25, 0.3819], ["Ba", "2e", 0.2033, 0.25, 0.9609], ["Ga", "2e", 0.5398, 0.25, 0.754], ["Ge", "2e", 0.6575, 0.25, 0.297], ["N", "2e", 0.8146, 0.25, 0.8281]], "relaxed_in": "r²SCAN+rVV10", "starting_structure": "a measured one from the Crystallography Open Database"}, "ground_state": {"method": "r²SCAN+rVV10", "program": "our DFT code", "energy_above_hull_meV_per_atom": 0, "magnetic_order": "none"}, "notes_on_the_results": {"notes": ["Charges from +3 to −3 were calculated, in a supercell of 50 atoms whose images lie 10.6 Å apart. There, at one mean-value k-point, away from Γ, VASP relaxed 24 defect structures with PBEsol, and then, with r²SCAN+rVV10, the best at each charge that the defect held. A relaxation stops, often at its first step in the second functional, once it is predicted to gain under 4 meV more in the first or 8 meV in the second, and that gain is counted. One that runs out of steps may have up to 50 meV left. The size correction (after Kumagai and Oba) uses a static permittivity of 16 to 39 by axis, from our DFT code's perturbation theory with r²SCAN. That functional gives this crystal a direct gap of only 0.51 eV, so the permittivity is a rough one, from a coarse k-mesh that avoids the points of high symmetry.", "A carrier that is widely spread in r²SCAN isn't shown to be localised in the hybrid. In so small a cell its exchange with itself and the size correction then make its level too deep, so that isn't settled.", "As the Fermi level rises through the gap, the defect's charge goes from +3 to +2, then +1, then 0. (+3/+2) isn't settled, and came out 0.01 eV above the valence-band top and 0.37 eV below the conduction-band bottom. (+2/+1) isn't settled, and came out 0.19 eV above the valence-band top and 0.19 eV below the conduction-band bottom. (+1/0) isn't settled: at a charge of 0, not every starting structure settled in the search for a distortion that traps its electron. It isn't known whether the defect can turn negative.", "Counting from the valence-band top, the study from r²SCAN+rVV10's energies, in the same gap, has (+3/+2) at 0.11 eV; (+2/+1) at 0.30 eV; (+1/0) not settled.", "At a charge of +1, one Ge atom nearby moves 2.5 Å, into the empty site, and then has 1 N at 1.87 Å and 1 Ge at 2.54 Å. At a charge of +2, with one unpaired electron and 38% of the atoms' spin on one Ge and one N, one Ge atom nearby moves 2.4 Å, into the empty site, and then has 1 N at 1.86 Å and 1 Ge at 2.54 Å. At a charge of +3, one Ge atom nearby moves 2.4 Å, into the empty site, and then has 1 N at 1.83 Å and 1 Ge at 2.48 Å.", "At a charge of −1 or above, the vacancy's holes can bond the anions around it in many ways. So further starting structures brought those anions together, or moved one towards the empty site. The most promising new structures, if any, were also relaxed in r²SCAN+rVV10, and count where it finds them clearly lower. A still lower one isn't ruled out. That near the valence-band top, and at so high a charge, (+3/+2) and (+2/+1) may not lie in the gap at all, given the error of the correction for the cell's size.", "These further numbers aren't settled. By HSE06's own states, at +3, +2, +1, 0, −1 and −2, (+1/0) lies 1.07 eV inside the conduction band.", "In r²SCAN+rVV10 the crystal's bands meet or nearly do, so its step to the valence-band top is rough.", "The remaining notes are on the crystal's structure and ground state.", "In r²SCAN+rVV10, a gap as narrow as this crystal's is often half the real one, or less."]}, "run_times": {"this_property": ["Our DFT code, r²SCAN single point, 2 runs (10 atoms): 8 s (36 k-points) and 14 s (144 k-points) on 4 vCPUs (AMD EPYC).", "Our DFT code, r²SCAN single point with band energies (10 atoms, 96 k-points, bands at 160 k-points): 14 s on 16 vCPUs (AMD EPYC).", "Our DFT code, r²SCAN single point with band energies, 2 runs (10 atoms, 96 k-points): 13 s (bands at 15 k-points) and 14 s (bands at 22 k-points) on 4 vCPUs (AMD EPYC).", "Our DFT code, HSE06 single point with band energies, 4 runs (10 atoms, 70 k-points): from 3.0 min (bands at 2 k-points) to 6.0 min (bands at 14 k-points) on 16 vCPUs (AMD EPYC), summing to 18 min.", "Our DFT code, r²SCAN single point with band energies (10 atoms, 72 k-points, bands at 4 k-points): 13 s on 4 vCPUs (AMD EPYC).", "Our DFT code, r²SCAN DFPT permittivity and Born charges with their ground state (10 atoms, 36 k-points): 2.1 min on 16 vCPUs (AMD EPYC).", "Our DFT code, r²SCAN DFPT Γ-point phonons with their ground state (10 atoms, 36 k-points): 7.4 min on 16 vCPUs (AMD EPYC).", "pydefect, finite-size charge corrections, 31 runs: 2 to 3 s each on 4 vCPUs, summing to 85 s.", "Its runs, timed or not, include those on the perfect crystal, and the semilocal search for the defect's structures."]}}